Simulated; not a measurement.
{"material": "amorphous Ta₅₈Ga₄₂ oxide", "family": "optical oxide films and glasses", "design": {"base": "Ta", "second": "Ga", "second_percent": 42, "third": null, "third_percent": 0, "fourth": null, "fourth_percent": 0}, "nominal_atomic_percent": {"Ga": 13.64, "O": 67.53, "Ta": 18.83}, "method": "One cell of this glass, which learned potentials quenched from the melt and DFT then relaxed. One cell's values scatter about the glass's. Springs kept the hot anions from pairing. So fast a quench leaves more disorder than a real glass has, and the composition may really crystallise or unmix. VASP then calculated the cells in r²SCAN+rVV10 at one k-point, without spin. A learned potential proposes how the ions follow a strain or a field, and directions in which it slides are pinned. That can leave one cell's modulus a fifth too high. The moduli are Voigt's averages, an upper bound. Neighbours are counted within 1.32 times the cation's usual distance to its three nearest anions, and their means are over the cations. The mean bond length averages each kind of bond's median. The formation energy is from the elements' crystals and molecules, with no correction. The electrons' responses are plain r²SCAN's. The spectrum is of independent electrons on a finer mesh, with the empty bands raised by HSE06's shift. Tauc's line is fitted where α is 30,000 to 200,000 per cm, and no gap is given where it ends well below the cells' lowest transitions. The index is at 633 nm, from ε∞ in a finite field, with that spectrum's dispersion.", "check_against_measurements": {"summary": "Against measurements on dense films and bulk glasses of oxides and oxynitrides, this method's mean error, and its root-mean-square error in a change, were: density 1% low and 5% (45 cases); Young's modulus 18% low and 21% (29 cases); index 1% high and 3% (34 cases); dielectric constant κ 3% low and 37% (76 cases); Tauc gap 13% low and 23% (31 cases, and 1 with no value). Over amorphous materials of all sorts, they were 1% high and 2% for 50 bond lengths, and 1% high and 13% for 53 coordination numbers. No formation energy or thermal conductivity was compared.", "properties": {"density": {"bar": "met", "least_change_taken_as_resolved": "12%"}, "Young's modulus": {"bar": "missed, with an error in a change of 21% (23% among films), against a bar of 11% and 64% for predicting no change", "least_change_taken_as_resolved": "26%"}, "refractive index": {"bar": "missed, with an error in a change of 4.1% among films, against a bar of 3.5% and 19% for predicting no change", "least_change_taken_as_resolved": "7%"}, "dielectric constant κ": {"bar": "missed, with an error in a change of 37% (45% among films), against a bar of 15% and 90% for predicting no change", "least_change_taken_as_resolved": "57%"}, "Tauc gap": {"bar": "missed, with an error in a change of 23%, against a bar of 9% and 39% for predicting no change", "least_change_taken_as_resolved": "26%"}, "mean bond length": {"bar": "missed, with an error in a change of 2.7% among films, against a bar of 2% and 22% for predicting no change", "least_change_taken_as_resolved": "4%"}, "mean coordination number": {"bar": "missed, with an error in a change of 13% (15% among films), against a bar of 10% and 69% for predicting no change", "least_change_taken_as_resolved": "17%"}}}, "atoms_in_the_cell": {"Ga": 14, "O": 66, "Ta": 18}, "density_g_per_cm3": 6.51, "youngs_modulus_gpa": 83.951, "mean_coordination": 5.125, "mean_bond_length_angstrom": 1.927, "formation_energy_ev_per_atom": -2.637, "static_dielectric_constant": 13.571, "refractive_index": 1.968, "tauc_gap_ev": 4.738, "bulk_modulus_gpa": 71.83, "shear_modulus_gpa": 32.16, "electronic_dielectric_constant": 3.738, "hse06_gap_between_levels_at_gamma_ev": 4.298, "failures": [], "structure_from_the_learned_potential": {"cubic_cell_side_angstrom": 11.153, "positions_angstrom": {"Ga": [[2.368, 3.578, 9.54], [3.053, 5.49, 2.292], [5.628, 7.963, 6.444], [1.242, 0.995, 5.065], [8.512, 8.394, 6.892], [0.647, 3.903, 3.813], [5.792, 1.267, 1.319], [8.453, 7.869, 3.549], [0.541, 7.13, 3.245], [3.061, 7.718, 8.023], [1.958, 10.094, 2.49], [7.681, 5.609, 5.85], [3.607, 1.793, 7.349], [10.488, 3.549, 10.466]], "O": [[6.696, 11.04, 4.288], [1.534, 8.251, 2.197], [6.091, 6.211, 6.656], [2.956, 1.786, 9.171], [0.738, 11.095, 6.876], [0.051, 10.528, 1.813], [3.041, 6.556, 0.769], [10.5, 2.338, 7.293], [1.719, 2.364, 3.62], [4.158, 1.56, 0.435], [9.932, 6.98, 2.792], [0.284, 4.52, 5.469], [8.654, 8.133, 0.613], [8.667, 1.046, 2.799], [9.003, 4.811, 6.863], [8.622, 10.698, 0.051], [9.67, 4.355, 0.859], [6.757, 4.536, 8.486], [3.833, 4.733, 9.713], [1.494, 4.073, 7.972], [5.351, 6.65, 9.286], [9.186, 9.554, 4.11], [1.399, 5.481, 3.12], [3.817, 10.165, 2.997], [9.944, 1.731, 0.386], [5.681, 4.987, 0.77], [2.527, 9.661, 0.328], [8.485, 7.083, 8.153], [10.026, 9.448, 6.816], [5.661, 7.792, 0.571], [5.249, 8.527, 4.772], [6.951, 4.745, 4.487], [4.941, 1.92, 2.853], [0.355, 7.756, 4.916], [6.619, 9.421, 9.887], [4.528, 8.783, 7.693], [7.026, 8.716, 2.675], [2.228, 0.656, 1.56], [7.363, 3.43, 2.311], [2.99, 3.787, 1.606], [1.077, 3.396, 10.766], [10.223, 3.269, 3.17], [0.017, 6.687, 0.431], [0.999, 0.415, 10.374], [2.452, 1.86, 6.008], [1.806, 8.599, 7.06], [4.17, 10.591, 9.643], [6.057, 10.593, 1.446], [10.462, 0.838, 4.991], [0.046, 9.093, 10.628], [4.444, 3.434, 7.348], [4.844, 0.429, 7.237], [10.359, 4.897, 8.991], [8.255, 5.874, 10.596], [8.401, 0.444, 6.343], [8.251, 7.326, 5.327], [1.445, 10.353, 4.409], [3.552, 6.19, 7.217], [4.626, 5.593, 3.165], [8.848, 2.994, 9.574], [7.714, 6.257, 2.299], [7.253, 1.868, 0.447], [2.349, 7.547, 9.67], [6.864, 0.685, 8.982], [6.896, 9.264, 7.088], [9.723, 0.33, 9.036]], "Ta": [[10.982, 4.125, 7.214], [8.221, 1.266, 10.078], [9.036, 2.693, 1.895], [4.76, 6.263, 10.985], [10.101, 0.482, 7.199], [1.522, 8.031, 0.096], [10.634, 10.798, 0.13], [2.885, 0.376, 10.661], [8.683, 0.116, 4.431], [5.619, 10.358, 8.368], [9.388, 6.377, 0.918], [6.401, 5.014, 2.73], [4.89, 5.09, 7.994], [3.166, 2.128, 2.3], [0.642, 9.285, 5.897], [8.403, 5.347, 8.804], [7.04, 9.145, 0.493], [5.585, 9.782, 3.457]]}}, "structure_relaxed_by_dft": {"cubic_cell_side_angstrom": 11.05, "positions_angstrom": {"Ga": [[2.395, 3.603, 9.478], [3.095, 5.31, 2.384], [5.412, 7.925, 6.197], [1.293, 0.87, 5.064], [8.345, 8.315, 6.812], [0.712, 3.7, 3.746], [5.848, 1.378, 1.3], [8.298, 7.802, 3.48], [0.547, 6.964, 3.278], [3.014, 7.642, 8.036], [1.828, 10.081, 2.412], [7.626, 5.523, 5.817], [3.606, 1.827, 7.265], [10.451, 3.514, 10.343]], "O": [[6.598, 10.957, 4.325], [1.495, 8.164, 2.245], [5.991, 6.21, 6.465], [2.987, 1.819, 9.104], [0.781, 10.929, 6.812], [11.025, 10.401, 1.743], [2.964, 6.438, 0.937], [10.502, 2.32, 7.323], [1.709, 2.115, 3.613], [4.163, 1.473, 0.488], [9.834, 6.9, 2.791], [0.333, 4.365, 5.38], [8.57, 8.069, 0.625], [8.514, 1.001, 2.736], [9.044, 4.827, 6.792], [8.501, 10.595, 0.007], [9.621, 4.309, 0.842], [6.774, 4.505, 8.19], [3.862, 4.727, 9.621], [1.57, 4.149, 7.916], [5.404, 6.6, 9.168], [9.097, 9.46, 4.056], [1.381, 5.324, 3.095], [3.673, 10.682, 2.987], [9.896, 1.687, 0.281], [5.484, 5.062, 0.86], [2.513, 9.573, 0.467], [8.417, 7.055, 8.112], [9.872, 9.369, 6.735], [5.518, 7.828, 0.542], [4.933, 8.586, 4.562], [6.992, 4.561, 4.464], [5.089, 2.01, 2.852], [0.4, 7.537, 4.974], [6.557, 9.345, 9.725], [4.361, 8.764, 7.491], [6.895, 8.747, 2.653], [2.037, 0.774, 1.352], [7.334, 3.425, 2.177], [2.996, 3.589, 1.794], [1.133, 3.353, 10.72], [10.157, 3.127, 3.116], [0.039, 6.603, 0.465], [0.963, 0.311, 10.108], [2.335, 1.918, 6.043], [1.515, 8.371, 7.336], [4.065, 10.435, 9.521], [5.965, 10.565, 1.399], [10.374, 0.817, 4.968], [0.128, 8.91, 10.476], [4.444, 3.447, 7.235], [4.787, 0.444, 7.096], [10.329, 4.915, 8.953], [8.113, 5.788, 10.54], [8.317, 0.504, 6.305], [8.142, 7.254, 5.256], [1.408, 10.124, 4.403], [3.526, 6.193, 7.089], [4.6, 5.488, 3.363], [8.775, 3.027, 9.404], [7.589, 6.241, 2.33], [7.274, 1.899, 0.365], [2.765, 7.405, 9.825], [6.745, 0.716, 8.847], [6.726, 9.185, 6.907], [9.627, 0.261, 8.944]], "Ta": [[10.952, 4.119, 7.142], [8.158, 1.274, 9.867], [8.987, 2.618, 1.801], [4.613, 6.302, 10.838], [10.043, 0.494, 7.102], [1.584, 7.898, 0.221], [10.511, 10.605, 0.014], [2.82, 0.417, 10.519], [8.603, 0.128, 4.394], [5.518, 10.244, 8.241], [9.294, 6.302, 0.945], [6.321, 4.92, 2.756], [4.894, 5.11, 7.866], [3.237, 1.878, 2.359], [0.599, 9.081, 5.952], [8.372, 5.305, 8.748], [6.964, 9.102, 0.462], [5.45, 9.905, 3.36]]}}, "run_times": ["melt and quench on the learned potential PET-MAD-S 1.6, 5 runs (98 to 99 atoms): 7,980 to 10,892 s each on 4 vCPUs (AMD EPYC).", "r²SCAN+rVV10 relaxation in VASP, 6 runs (98 to 99 atoms): 899 to 3,610 s each on 16 vCPUs (AMD EPYC, Intel Xeon).", "r²SCAN response to a field in VASP, 4 runs (98 to 99 atoms): 2,149 to 3,326 s each on 16 vCPUs (AMD EPYC).", "r²SCAN+rVV10 force constants in VASP, 4 runs (98 to 99 atoms): 1,285 to 1,886 s each on 16 vCPUs (AMD EPYC).", "r²SCAN+rVV10 elastic constants in VASP, 6 runs (98 to 99 atoms): 1,029 to 2,444 s each on 16 vCPUs (AMD EPYC).", "HSE06 levels in VASP, 4 runs (98 to 99 atoms): 239 to 566 s each on 16 vCPUs (AMD EPYC, Intel Xeon).", "r²SCAN optical spectrum in VASP, 4 runs (98 to 99 atoms): 518 to 946 s each on 16 vCPUs (AMD EPYC, Intel Xeon).", "melt and quench on the learned potential PET-MAD-S 1.6 (with VASP's single points, to correct its pressure) (99 atoms): 8,889 s on 4 vCPUs (AMD EPYC)."]}